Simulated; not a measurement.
{"formula": "Zr2V4Co3C3", "space_group": "C2/c", "property": "Bader charges", "method": {"name": "r²SCAN, with Bader's analysis of the density", "program": "our DFT code", "known_error": "In our tests on over 100 crystals, our DFT code's and VASP's mean charges of an element differed by 0.01 e in the median, and by about 0.3 e at most, in perchlorates, where our DFT code's match a calculation with all the electrons."}, "notes": ["Sites are numbered by element in the order of the structure's list, and are given only where an element's atoms differ by 0.05 e or more.", "A Bader charge is not an oxidation state: in a salt it's usually smaller, and in an alloy it also counts how the atoms share the space.", "Our own script averages the atoms' charges, and gives any maximum of the density on a bond between two like atoms of a non-metal or metalloid to those atoms.", "Electrons between the atoms, as in an electride, count as an atom's unless the density has a maximum there.", "The remaining notes are on the crystal's structure and ground state.", "r²SCAN puts the magnetic metals Cr, Fe and Co too low in energy beside many of their compounds, so one that has been made can seem unstable, most of all where that element is among its competing phases.", "r²SCAN can give a metal moments that are too large, or that the real one lacks, and can choose the wrong order."], "caution": "The crystal's structure or ground state is in some doubt; see the notes after the results.", "values": {"mean_charges_e": {"Zr": 1.7, "V": 1.19, "Co": -0.9, "C": -1.82}, "charges_of_unlike_sites_e": {"Co1": -0.95, "Co2": -0.87}, "mean_basin_volumes_Å3": {"Zr": 12.9, "V": 9.3, "Co": 15.9, "C": 11.2}}, "structure": {"cell": {"a": 8.986, "b": 5.132, "c": 12.899, "beta": 104.1}, "sites": [["Zr", "8f", 0.0391, 0.0819, 0.8793], ["V", "8f", 0.1116, 0.4086, 0.0848], ["V", "8f", 0.2238, 0.4197, 0.4153], ["Co", "4e", 0, 0.4191, 0.25], ["Co", "8f", 0.251, 0.338, 0.7497], ["C", "4c", 0.25, 0.25, 0], ["C", "8f", 0.0863, 0.2581, 0.5004]], "relaxed_in": "r²SCAN", "starting_structure": "a calculated one from the Open Quantum Materials Database"}, "ground_state": {"method": "r²SCAN", "program": "our DFT code", "energy_above_hull_meV_per_atom": 28, "magnetic_order": "antiferromagnetic", "kind_of_order_is_decided_in_this_method": false}, "notes_on_the_results": {"notes": ["The remaining notes are on the crystal's structure and ground state.", "The magnetic order is undecided, since the lowest states are too close to rank with confidence.", "A non-collinear magnetic order, of which none was calculated, is likely to be lower."]}, "run_times": {"this_property": ["Our DFT code, r²SCAN single point with Bader charges (24 atoms, 300 k-points, spin-polarised): 6.2 min on 16 vCPUs (Intel Xeon)."]}}